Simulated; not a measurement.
{"formula": "Zn4(P2Se6)3", "space_group": "C2/m", "property": "electric field gradients and quadrupole couplings", "method": {"name": "r²SCAN+rVV10", "program": "dft", "known_error": "In our tests on 74 crystals, 83 quadrupole couplings of various elements lay typically 10% from the measured ones, and within 25% four times in five, though small ones can be far off."}, "notes": ["The gradients are for atoms at rest. Vzz is the tensor's principal value of largest size. A coupling is the size of eQVzz/h, for the isotope's tabulated quadrupole moment Q (Stone, IAEA, INDC(NDS)-0833, 2021). A site's number counts its element's sites in the structure's order."], "caution": "The crystal's structure or ground state is in some doubt; see the notes after the results.", "structure": {"cell": {"a": 19.1, "b": 11.138, "c": 6.776, "beta": 95.94}, "sites": [["Zn", "8j", 0.1258, 0.174, 0.1812], ["P", "4i", 0.0235, 0, 0.8544], ["P", "4i", 0.2794, 0, 0.1279], ["P", "4i", 0.3754, 0, 0.7873], ["Se", "4i", 0.0751, 0, 0.352], ["Se", "4i", 0.2553, 0, 0.7879], ["Se", "4i", 0.3983, 0, 0.1258], ["Se", "8j", 0.0817, 0.1665, 0.8301], ["Se", "8j", 0.0809, 0.3469, 0.3526], ["Se", "8j", 0.2525, 0.1676, 0.266]], "relaxed_in": "r²SCAN+rVV10", "starting_structure": "a guess, made by putting other elements into another crystal's structure, and relaxing or resizing it with learned potentials"}, "values": {"sites": {"Zn": {"Vzz_1e21_V_per_m2": 2.81, "asymmetry": 0.45, "Vzz_axis": "towards a neighbouring Se", "isotope": "67Zn", "quadrupole_coupling_size_MHz": 8.3, "highest_NQR_line_MHz": 2.4}, "P1": {"Vzz_1e21_V_per_m2": 1.72, "asymmetry": 0.61}, "P2": {"Vzz_1e21_V_per_m2": -2.72, "asymmetry": 0.66}, "P3": {"Vzz_1e21_V_per_m2": -2.55, "asymmetry": 0.44}, "Se1": {"Vzz_1e21_V_per_m2": 38.7, "asymmetry": 0.16}, "Se2": {"Vzz_1e21_V_per_m2": -53.4, "asymmetry": 0.51}, "Se3": {"Vzz_1e21_V_per_m2": -52.7, "asymmetry": 0.52}, "Se4": {"Vzz_1e21_V_per_m2": 45.9, "asymmetry": 0.65}, "Se5": {"Vzz_1e21_V_per_m2": 45.2, "asymmetry": 0.42}, "Se6": {"Vzz_1e21_V_per_m2": 46.8, "asymmetry": 0.58}}}, "ground_state": {"method": "r²SCAN+rVV10", "program": "dft", "energy_above_hull_meV_per_atom": 9, "magnetic_order": "none"}, "notes_on_the_results": {"notes": ["The remaining notes are on the crystal's structure and ground state.", "At its size, the gap in r²SCAN+rVV10 is typically 20 to 40% too narrow, by our tests, and can be under half the real one."]}, "run_times": {"this_property": ["r²SCAN+rVV10 single point with electric field gradients (28 atoms, 60 k-points): 15 s on 16 vCPUs (AMD EPYC)."]}}